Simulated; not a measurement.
{"formula": "RbAlTiO4", "space_group": "Pna2_1", "property": "relaxed structure and formation energy", "method": {"name": "r²SCAN", "program": "dft", "known_error": "On oxides and halides in our tests, it missed measured formation enthalpies by 0.07 eV per atom and volumes by 1% on average. Its competing phases and elements may have used any of our builds. Put on one zero, their energies agreed within 0.13 meV per atom in nine of ten, but about one magnetic run in fifty ended in another state."}, "notes": ["A learned potential took the relaxation's first steps, and DFT finished it. No distortion of lower symmetry was looked for, except any that an order of spins or orbitals brings, so the crystal may be unstable against one.", "The hull is built from a list of measured and predicted phases of these elements, in the same method. Most of those were relaxed by a learned potential and then loosely by DFT, which in a few left the potential's cell as it was.", "In our tests the cohesive energies of 22 transition metals missed by 0.4 eV per atom on average, and a compound carries its elements' errors in proportion.", "A label such as O1 counts that element's sites, in the structure's order.", "The formation energy is relative to bcc Rb, fcc Al, ω-Ti (lower in r²SCAN than its usual form) and O₂ molecules.", "In a wide-gap oxide of Ti, V, Nb, Ta, Mo or W, the gap in r²SCAN is typically 0 to 15% below the measured edge of absorption, by our tests."], "structure": {"cell": {"a": 8.823, "b": 9.625, "c": 5.619}, "sites": [["Rb", "4a", -0.0015, 0.2128, 0], ["Al", "4a", 0.2002, 0.5822, 0.0265], ["Ti", "4a", 0.1994, 0.4209, 0.5266], ["O", "4a", 0.0024, 0.5712, 0.0187], ["O", "4a", 0.227, 0.9608, 0.7318], ["O", "4a", 0.2287, 0.0475, 0.2406], ["O", "4a", 0.2467, 0.749, 0.1266]], "relaxed_in": "r²SCAN", "before_relaxation": {"source": "a guess, made by putting other elements into another crystal's structure, and relaxing or resizing it with learned potentials", "space_group": "Pna2_1", "cell": {"a": 8.883, "b": 9.629, "c": 5.604}, "sites": [["Rb", "4a", 0.003, 0.2059, 0], ["Al", "4a", 0.1989, 0.5833, 0.0312], ["Ti", "4a", 0.1982, 0.4204, 0.5308], ["O", "4a", 0.0021, 0.5743, 0.0231], ["O", "4a", 0.2283, 0.9614, 0.7361], ["O", "4a", 0.2302, 0.0467, 0.2454], ["O", "4a", 0.2465, 0.7496, 0.1324]]}}, "values": {"formation_energy_eV_per_atom": -3.053, "energy_above_hull_meV_per_atom": 5, "cohesive_energy_eV_per_atom": 5.97, "band_gap_eV": 5.16, "gap_is_direct": true, "least_direct_gap_eV": 5.16, "density_g_per_cm3": 3.12, "volume_Å3_per_atom": 17.04, "magnetic_order": "none", "dimensions_of_bonding": 3, "is_polar": true, "nearest_neighbours_Å": {"Al–O": 1.75, "Ti–O": 1.78, "Rb–O": 2.91}, "neighbours": {"Rb": "11 O at 2.91 to 3.64 Å [3 more O at 4.15 to 4.23 Å]", "Al": "4 O (2 at 1.75 and 2 at 1.76 Å) [AlO₄ tetrahedron]", "Ti": "4 O at 1.78 to 1.83 Å [TiO₄ tetrahedron]", "O1": "1 Al at 1.75 Å, 1 Ti at 1.78 Å (Al–O–Ti 173°) and 3 Rb (1 at 3.41, 1 at 3.45 and 1 at 3.58 Å)", "O2 and O3": "1 Al at 1.76 Å, 1 Ti at 1.82 to 1.83 Å (Al–O–Ti 127°) and 3 Rb (1 at 2.91 and 2 at 3.50 to 3.64 Å)", "O4": "1 Al at 1.75 Å, 1 Ti at 1.81 Å (Al–O–Ti 143°) and 2 Rb at 3.04 and 3.09 Å"}, "shortest_distances_of_other_pairs_Å": {"Al–Ti": 3.21, "Rb–Al": 3.75, "Rb–Ti": 3.77}, "lowest_mixture_of_other_formulas": [{"formula": "Rb2Ti4O9", "space_group": "C2/m", "share_of_atoms": 0.536, "formation_energy_eV_per_atom": -3.107, "structure_is_from": "Alexandria"}, {"formula": "RbAlO2", "space_group": "Pbca", "share_of_atoms": 0.257, "formation_energy_eV_per_atom": -2.786, "structure_is_from": "OQMD"}, {"formula": "RbAl11O17", "space_group": "P6_3/mmc", "share_of_atoms": 0.207, "formation_energy_eV_per_atom": -3.249, "structure_is_from": "the Materials Project"}], "energy_above_that_mixture_meV_per_atom": 1}, "notes_on_the_results": {"notes": ["Through its 4 O, Al shares corners with 4 Ti. Through its 4 O, Ti shares corners with 4 Al. That count leaves out Rb.", "The crystal lies 5 meV per atom above another structure of this formula, one from our own calculations in space group P6_3. That structure has a formation energy of −3.059 eV per atom and 17.1 Å³ per atom, and is listed with 14 atoms in its primitive cell. On its own mesh of k-points, that structure's gap is 5.1 eV in r²SCAN.", "The relaxed crystal is itself among the listed phases, one built by analogy with a form of RbAlSiO₄.", "No moments survive from a start with parallel spins.", "The band gap is direct, at Γ. The valence bands are as high at a point near k = (0, 0, 0.2), to within 0.01 eV. Here k is in the reciprocal axes of the conventional cell."]}, "run_times": {"relaxation_and_ground_state": ["The learned potential PET-MAD, first guess at the structure, which DFT may not use (28 atoms): 12 s on 4 vCPUs (AMD EPYC).", "r²SCAN single point (28 atoms, 24 k-points, spin-polarised): 37 s on 4 vCPUs (Intel Xeon).", "r²SCAN single point (28 atoms, 90 k-points): 19 s on 16 vCPUs (Intel Xeon).", "r²SCAN relaxation (28 atoms, 24 k-points, 5 steps): 16 s on 16 vCPUs (Intel Xeon).", "r²SCAN single point with band energies (28 atoms, 24 k-points, bands at 57 k-points): 25 s on 16 vCPUs (Intel Xeon).", "r²SCAN single point with band energies (28 atoms, 24 k-points, bands at 11 k-points): 40 s on 4 vCPUs (Intel Xeon).", "Together these used 22 vCPU-minutes."]}}